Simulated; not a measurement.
{"formula": "CH5O3P", "space_group": "P2_1/c", "property": "relaxed structure and formation energy", "method": {"name": "r²SCAN+rVV10", "program": "dft", "known_error": "On molecular and organic crystals with hydrogen in our tests, none with a Hubbard U, it put 14 formation energies 0.1 eV per atom below their measured enthalpies, and made volumes 5% too small, on average. Its competing phases and elements may have used any of our builds. Put on one zero, their energies agreed within 0.13 meV per atom in nine of ten, but about one magnetic run in fifty ended in another state."}, "notes": ["A learned potential took the relaxation's first steps, and DFT finished it. No distortion of lower symmetry was looked for, except any that an order of spins or orbitals brings, so the crystal may be unstable against one.", "The hull is built from a list of measured and predicted phases of these elements, in the same method. Most of those were relaxed by a learned potential and then loosely by DFT, which in a few left the potential's cell as it was.", "The formation energy leaves out zero-point energy, which matters with so much hydrogen.", "The cohesive energy is relative to free atoms, and not to free molecules.", "The groups are judged by their atoms' distances, and leave out bonds to metals.", "A label such as C1 counts that element's sites, in the structure's order.", "The formation energy is relative to graphite, H₂ molecules, black P (measured enthalpies usually start from red P or else from white P, which lies higher) and O₂ molecules.", "In a crystal of molecules, the gap in r²SCAN+rVV10 was typically 35 to 45% narrower than by G₀W₀ in our tests."], "caution": "Some of these results are doubtful; see the notes after them.", "values": {"formation_energy_eV_per_atom": -1.091, "energy_above_hull_meV_per_atom": 0, "cohesive_energy_eV_per_atom": 4.24, "band_gap_eV": 6.83, "gap_is_direct": true, "least_direct_gap_eV": 6.83, "density_g_per_cm3": 1.72, "volume_Å3_per_atom": 9.24, "magnetic_order": "none", "covalent_groups_of_non_metals_per_formula_unit": {"CH5O3P": 1}, "dimensions_of_bonding": 0, "is_polar": false, "nearest_neighbours_Å": {"H–O": 1.01, "C–H": 1.09, "P–O": 1.51}, "neighbours": {"C1 and C2": "3 H at 1.09 Å and 1 P at 1.77 Å", "H1, H2, H9 and H10": "1 O at 1.01 to 1.02 Å, facing 1 O at 1.53 to 1.58 Å (O–H···O 173 to 176°)", "H3, H4, H5, H6, H7 and H8": "1 C at 1.09 Å", "P1 and P2": "3 O at 1.51 to 1.56 Å and 1 C at 1.77 Å", "O1 and O6": "1 P at 1.51 Å", "O2, O3, O4 and O5": "1 H at 1.01 to 1.02 Å and 1 P at 1.56 Å"}, "lowest_mixture_of_other_formulas": [{"formula": "CH4", "space_group": "I-43m", "share_of_atoms": 0.5, "formation_energy_eV_per_atom": -0.258, "structure_is_from": "the Materials Project"}, {"formula": "HPO3", "space_group": "Pbcm", "share_of_atoms": 0.5, "formation_energy_eV_per_atom": -1.918, "structure_is_from": "our own calculations"}], "energy_above_that_mixture_meV_per_atom": -3}, "structure": {"cell": {"a": 14.273, "b": 5.398, "c": 10.219, "beta": 110.05}, "sites": [["C", "4e", 0.2018, 0.1928, 0.4923], ["C", "4e", 0.2951, 0.7106, 0.2976], ["H", "4e", 0.0549, 0.508, 0.1844], ["H", "4e", 0.0606, 0.6795, 0.5064], ["H", "4e", 0.1947, 0.0003, 0.4585], ["H", "4e", 0.2068, 0.1998, 0.6011], ["H", "4e", 0.2682, 0.2758, 0.481], ["H", "4e", 0.2289, 0.6996, 0.7261], ["H", "4e", 0.2914, 0.7067, 0.4024], ["H", "4e", 0.3001, 0.5208, 0.2646], ["H", "4e", 0.4415, 0.1863, 0.45], ["H", "4e", 0.4451, 0.0177, 0.1327], ["P", "4e", 0.0935, 0.1406, 0.8951], ["P", "4e", 0.4046, 0.628, 0.8045], ["O", "4e", 0.0002, 0.7604, 0.5973], ["O", "4e", 0.0966, 0.1286, 0.7442], ["O", "4e", 0.105, 0.6309, 0.4515], ["O", "4e", 0.3968, 0.1443, 0.3516], ["O", "4e", 0.4005, 0.6141, 0.6501], ["O", "4e", 0.5029, 0.2551, 0.6]], "relaxed_in": "r²SCAN+rVV10", "before_relaxation": {"source": "a calculated one from the Materials Project", "space_group": "P2_1/c", "cell": {"a": 15.388, "b": 5.893, "c": 10.252, "beta": 108.35}, "sites": [["C", "4e", 0.1721, 0.1502, 0.4494], ["C", "4e", 0.3209, 0.6752, 0.2884], ["H", "4e", 0.0556, 0.5649, 0.1972], ["H", "4e", 0.0686, 0.6268, 0.5368], ["H", "4e", 0.1547, 0.0004, 0.3826], ["H", "4e", 0.1751, 0.1025, 0.5539], ["H", "4e", 0.2378, 0.2212, 0.4483], ["H", "4e", 0.2584, 0.7437, 0.722], ["H", "4e", 0.3148, 0.6404, 0.3901], ["H", "4e", 0.3344, 0.5159, 0.2426], ["H", "4e", 0.4358, 0.1419, 0.4687], ["H", "4e", 0.4471, 0.0565, 0.1421], ["P", "4e", 0.0856, 0.1392, 0.8902], ["P", "4e", 0.4138, 0.633, 0.8094], ["O", "4e", 0.0091, 0.7253, 0.615], ["O", "4e", 0.0922, 0.0742, 0.7452], ["O", "4e", 0.1139, 0.5733, 0.4871], ["O", "4e", 0.3907, 0.0909, 0.3751], ["O", "4e", 0.4101, 0.5799, 0.6577], ["O", "4e", 0.4948, 0.2332, 0.6035]]}}, "measured": ["Measured at 200 K: a = 15.101 Å, b = 5.770 Å, c = 9.955 Å and β = 108.26° (Reuter and Reichelt, Acta Crystallographica E, 2014; COD 2239402). The relaxed volume is 10.2% smaller. In the measured cell, the relaxed fractional coordinates put the farthest atom 0.81 Å from its measured place."], "notes_on_the_results": {"notes": ["The crystal's relaxation moved far from the starting structure.", "The strongest bonds, judged by their lengths, form separate CH₅PO₃ groups, and the shortest contact between those is H–O at 1.53 Å. Between atoms other than H it is O–O at 2.54 Å.", "No moments survive from a start with parallel spins.", "The band gap is direct, at Γ."]}, "run_times": {"relaxation_and_ground_state": ["The learned potential PET-MAD, first guess at the structure, which DFT may not use (80 atoms): 32 s on 4 vCPUs (AMD EPYC).", "r²SCAN+rVV10 single point (80 atoms, 12 k-points, spin-polarised): 16 s on 16 vCPUs (Intel Xeon).", "r²SCAN+rVV10 relaxation, 3 runs (80 atoms): from 22 s (60 k-points, 2 steps) to 97 s (12 k-points, 14 steps) on 16 vCPUs, summing to 2.4 min.", "r²SCAN+rVV10 single point with band energies, 2 runs (80 atoms, 18 k-points): 16 s (bands at 5 k-points) and 42 s (bands at 42 k-points) on 16 vCPUs (Intel Xeon).", "Together these used 60 vCPU-minutes."]}}